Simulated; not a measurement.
{"formula": "MgGa2V3O8", "space_group": "C2/m", "property": "altermagnetism and spin splitting", "method": {"name": "r²SCAN+U (U = 1 eV on V)", "program": "dft", "known_error": "Its classing of a given order agreed with a second analysis for all 137 antiferromagnets in our tests, so it is as sure as the calculated order and structure."}, "notes": ["The remaining notes are on the crystal's structure and ground state.", "r²SCAN+U can choose the wrong magnetic order, or give one to a crystal that really has none."], "caution": "The crystal's structure or ground state is in some doubt; see the notes after the results.", "structure": {"cell": {"a": 10.276, "b": 5.799, "c": 5.936, "beta": 124.58}, "sites": [["Mg", "2a", 0, 0, 0], ["Ga", "4i", 0.3736, 0, 0.1289], ["V", "2c", 0, 0, 0.5], ["V", "4f", 0.25, 0.25, 0.5], ["O", "4i", 0.2423, 0, 0.2501], ["O", "4i", 0.2465, 0, 0.7441], ["O", "8j", 0.0027, 0.2396, 0.2597]], "relaxed_in": "r²SCAN+U (U = 1 eV on V)", "starting_structure": "a guess, made by putting other elements into another crystal's structure, and relaxing or resizing it with learned potentials"}, "values": {"is_altermagnet": false, "largest_spin_moment_within_a_sphere_μB": 1.84}, "ground_state": {"method": "r²SCAN+U", "program": "dft", "energy_above_hull_meV_per_atom": 1, "magnetic_order": "antiferromagnetic"}, "notes_on_the_results": {"notes": ["In the calculated order, spins are parallel out to 2.90 Å, and opposed in all of the V1–V2 pairs at 2.95 Å. An element's sites are numbered as they come in the structure. The real crystal's pattern can be another.", "It isn't an altermagnet, since a translation takes one spin's atoms to the other's, which makes the two spins' bands the same at every k-point. None of the orders that were searched is one.", "The remaining notes are on the crystal's structure and ground state.", "The crystal comes out as a metal with its U, which suits insulators: a U favours moments, and an order of charges or orbitals that would open a gap can be missed."]}}